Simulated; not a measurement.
{"series": "CH2CHCH2* → CH2CHCH* + H*, on the clean faces of conductors", "what_changes": "the face", "about": "These values are gathered from the members' own records, and the series may have further members that aren't given here. A pair of members is compared in the methods that have both. The methods disagree on it if two put it in opposite orders, each by more than any stated margin, and it's otherwise too close to tell if one is within that margin. Signs are counted likewise. A percentage is null where the mean size is within the margin. Agreement between methods doesn't show that they're right.", "quantities": [{"quantity": "the reaction's energy, in eV", "methods_and_checks": ["Plane-wave PAW DFT. rev-vdW-DF2 made the structures and vibrations, from starts that learned potentials proposed, and r²SCAN+rVV10, optB88-vdW and RPBE are single points on those structures. optB88-vdW is close kin to rev-vdW-DF2, so their agreement shows little, and RPBE has no dispersion, so it binds large fragments too weakly. A star marks what is adsorbed. Each fragment is alone in its cell on a clean face, where a film that grows is crowded and rough. Energies are electronic, with no zero-point energy unless they say so. Against 9 binding energies of H, O and small molecules on Ru, Rh and Ir, derived from measurements, the mean absolute error was 0.33 eV (29% of the mean size) in rev-vdW-DF2, 0.49 (43%) in r²SCAN+rVV10, 0.33 (29%) in optB88-vdW and 0.29 (25%) in RPBE. In rev-vdW-DF2, all of them were too strong. RPBE's error is mostly that of NH₃ and two alkanes, which it binds too weakly or not at all. In rev-vdW-DF2, 7 differences between them of over 0.2 eV (0.61 on average) were 25% off, and 100% had the right sign. So rev-vdW-DF2 missed our pass mark (0.2 eV and 25%, with differences under 50% off and 85% right in sign). Trends between faces are barely tested. No measured case had a halogen, a precursor or a large ligand, or was on Mo or a compound."], "members": [{"member": "Co(0001)", "rev-vdW-DF2": 0.0, "r²SCAN+rVV10": 0.09, "optB88-vdW": 0.04, "RPBE": 0.08}, {"member": "CoAl(110)", "rev-vdW-DF2": -0.11, "r²SCAN+rVV10": -0.21, "optB88-vdW": -0.01, "RPBE": 0.0}, {"member": "CoSi(100)", "rev-vdW-DF2": 0.49, "r²SCAN+rVV10": 0.47, "optB88-vdW": 0.54, "RPBE": 0.59}, {"member": "CoSi₂(110)", "rev-vdW-DF2": -0.18, "r²SCAN+rVV10": -0.31, "optB88-vdW": -0.17, "RPBE": -0.08}, {"member": "CoSi₂(111)", "rev-vdW-DF2": -0.05, "r²SCAN+rVV10": -0.12, "optB88-vdW": -0.05, "RPBE": 0.02}, {"member": "Ir(100)", "rev-vdW-DF2": -0.36, "r²SCAN+rVV10": -0.56, "optB88-vdW": -0.23, "RPBE": -0.2}, {"member": "Ir(111)", "rev-vdW-DF2": -0.1, "r²SCAN+rVV10": -0.18, "optB88-vdW": -0.02, "RPBE": -0.01}, {"member": "Ir(211)", "rev-vdW-DF2": -0.09, "r²SCAN+rVV10": -0.15, "optB88-vdW": -0.02, "RPBE": 0.06}, {"member": "IrAl(110)", "rev-vdW-DF2": 0.25, "r²SCAN+rVV10": 0.22, "optB88-vdW": 0.27, "RPBE": 0.29}, {"member": "IrSi(011)", "rev-vdW-DF2": 0.15, "r²SCAN+rVV10": 0.05, "optB88-vdW": 0.18, "RPBE": 0.24}, {"member": "MnP-type RhSi(011)", "rev-vdW-DF2": 0.12, "r²SCAN+rVV10": 0.05, "optB88-vdW": 0.11, "RPBE": 0.23}, {"member": "Mo(110)", "rev-vdW-DF2": -0.37, "r²SCAN+rVV10": -0.41, "optB88-vdW": -0.37, "RPBE": -0.35}, {"member": "Ni(111)", "rev-vdW-DF2": 0.0, "r²SCAN+rVV10": 0.01, "optB88-vdW": 0.04, "RPBE": 0.07}, {"member": "NiAl(100)", "rev-vdW-DF2": -0.01, "r²SCAN+rVV10": 0.04, "optB88-vdW": -0.06, "RPBE": 0.08}, {"member": "NiAl(110)", "rev-vdW-DF2": 0.18, "r²SCAN+rVV10": 0.0, "optB88-vdW": 0.27, "RPBE": 0.43}, {"member": "NiSi(010)", "rev-vdW-DF2": 0.11, "r²SCAN+rVV10": 0.05, "optB88-vdW": 0.09, "RPBE": 0.17}, {"member": "NiSi(111)", "rev-vdW-DF2": 0.37, "r²SCAN+rVV10": 0.28, "optB88-vdW": 0.37, "RPBE": 0.34}, {"member": "NiSi₂(111)", "rev-vdW-DF2": 0.25, "r²SCAN+rVV10": 0.1, "optB88-vdW": 0.21, "RPBE": 0.17}, {"member": "Ni₂Al₃(10-11)", "rev-vdW-DF2": 0.15, "r²SCAN+rVV10": 0.07, "optB88-vdW": 0.13, "RPBE": 0.14}, {"member": "Pt(111)", "rev-vdW-DF2": 0.13, "r²SCAN+rVV10": 0.01, "optB88-vdW": 0.25, "RPBE": 0.25}, {"member": "PtSi(011)", "rev-vdW-DF2": -0.36, "r²SCAN+rVV10": -0.49, "optB88-vdW": -0.44, "RPBE": -0.53}, {"member": "Rh(100)", "rev-vdW-DF2": -0.13, "r²SCAN+rVV10": -0.21, "optB88-vdW": -0.04, "RPBE": 0.02}, {"member": "Rh(111)", "rev-vdW-DF2": 0.06, "r²SCAN+rVV10": 0.0, "optB88-vdW": 0.17, "RPBE": 0.19}, {"member": "Rh(211)", "rev-vdW-DF2": 0.26, "r²SCAN+rVV10": 0.17, "optB88-vdW": 0.36, "RPBE": 0.57}, {"member": "RhAl(110)", "rev-vdW-DF2": 0.54, "r²SCAN+rVV10": 0.45, "optB88-vdW": 0.61, "RPBE": 0.67}, {"member": "Ru(0001)", "rev-vdW-DF2": -0.32, "r²SCAN+rVV10": -0.4, "optB88-vdW": -0.25, "RPBE": -0.26}, {"member": "TiN(100)", "rev-vdW-DF2": 1.73, "r²SCAN+rVV10": 1.52, "optB88-vdW": 1.61, "RPBE": 1.57}, {"member": "δ-Ni₂Si(100)", "rev-vdW-DF2": 0.63, "r²SCAN+rVV10": 0.54, "optB88-vdW": 0.7, "RPBE": 0.73}, {"member": "θ-CuAl₂(101)", "note": "CH2CHCH2* moves an atom of the slab by 0.8 Å, so it doesn't simply lie on the face as that was cut.", "rev-vdW-DF2": 0.24, "r²SCAN+rVV10": 0.15, "optB88-vdW": 0.21, "RPBE": 0.34}], "agreement": {"margin": 0.05, "all methods but RPBE": {"on_each_member's_sign": {"agree": 15, "disagree": 0, "too_close_to_tell": 14}, "on_each_pair's_order": {"agree": 314, "disagree": 10, "too_close_to_tell": 82}}, "all methods": {"on_each_member's_sign": {"agree": 15, "disagree": 2, "too_close_to_tell": 12}, "on_each_pair's_order": {"agree": 306, "disagree": 17, "too_close_to_tell": 83}}, "r²SCAN+rVV10 against rev-vdW-DF2": {"on_each_member's_sign": {"agree": 19, "disagree": 0, "too_close_to_tell": 10}, "on_each_pair's_order": {"agree": 333, "disagree": 3, "too_close_to_tell": 70}, "mean_difference": -0.081, "mean_absolute_difference_as_percent_of_the_mean_size": 34.2, "mean_absolute_difference_in_changes_between_members_as_percent_of_their_mean_size": 17.6}, "optB88-vdW against rev-vdW-DF2": {"on_each_member's_sign": {"agree": 21, "disagree": 0, "too_close_to_tell": 8}, "on_each_pair's_order": {"agree": 340, "disagree": 3, "too_close_to_tell": 63}, "mean_difference": 0.0317, "mean_absolute_difference_as_percent_of_the_mean_size": 21.4, "mean_absolute_difference_in_changes_between_members_as_percent_of_their_mean_size": 18.1}, "RPBE against rev-vdW-DF2": {"on_each_member's_sign": {"agree": 21, "disagree": 1, "too_close_to_tell": 7}, "on_each_pair's_order": {"agree": 339, "disagree": 8, "too_close_to_tell": 59}, "mean_difference": 0.0772, "mean_absolute_difference_as_percent_of_the_mean_size": 40.6, "mean_absolute_difference_in_changes_between_members_as_percent_of_their_mean_size": 26.4}}}, {"quantity": "the barrier, as the rise from the reactants to the highest of them, the top and the products, in eV", "methods_and_checks": ["Plane-wave PAW DFT. rev-vdW-DF2 made the structures and vibrations, from starts that learned potentials proposed, and r²SCAN+rVV10, optB88-vdW and RPBE are single points on those structures. optB88-vdW is close kin to rev-vdW-DF2, so their agreement shows little, and RPBE has no dispersion, so it binds large fragments too weakly. A star marks what is adsorbed. Each fragment is alone in its cell on a clean face, where a film that grows is crowded and rough. Energies are electronic, with no zero-point energy unless they say so. Against 15 barriers of small molecules on Ru, Rh, Ir and NiAl, derived from measurements (three are those of functionals that match molecular beams, one of them RPBE), the mean absolute error was 0.41 eV (46% of the mean size) in rev-vdW-DF2, 0.50 (55%) in r²SCAN+rVV10, 0.35 (39%) in optB88-vdW and 0.16 (18%) in RPBE. On average rev-vdW-DF2 put the 7 from the gas 0.56 eV (77%) too low, the 5 splittings on the surface 0.29 eV (31%) too low and the 3 recombinations 0.28 eV (22%) too high. In rev-vdW-DF2, 29 differences between them of over 0.2 eV (0.87 on average) were 58% off, and 86% had the right sign. So rev-vdW-DF2 missed our pass mark (0.2 eV and 25%, with differences under 50% off and 85% right in sign). RPBE met it. Trends between faces are barely tested. No measured case had a halogen, a precursor or a large ligand, or was on Mo or a silicide."], "members": [{"member": "Co(0001)", "rev-vdW-DF2": 0.5, "r²SCAN+rVV10": 0.7, "optB88-vdW": 0.55, "RPBE": 0.61}, {"member": "CoAl(110)", "rev-vdW-DF2": 0.55, "r²SCAN+rVV10": 0.48, "optB88-vdW": 0.66, "RPBE": 0.68}, {"member": "CoSi(100)", "rev-vdW-DF2": 1.27, "r²SCAN+rVV10": 1.38, "optB88-vdW": 1.29, "RPBE": 1.33}, {"member": "CoSi₂(110)", "rev-vdW-DF2": 0.66, "r²SCAN+rVV10": 0.62, "optB88-vdW": 0.7, "RPBE": 0.73}, {"member": "CoSi₂(111)", "rev-vdW-DF2": 0.89, "r²SCAN+rVV10": 1.02, "optB88-vdW": 0.83, "RPBE": 0.72}, {"member": "Ir(100)", "rev-vdW-DF2": 0.31, "r²SCAN+rVV10": 0.23, "optB88-vdW": 0.39, "RPBE": 0.38}, {"member": "Ir(111)", "rev-vdW-DF2": 0.47, "r²SCAN+rVV10": 0.43, "optB88-vdW": 0.59, "RPBE": 0.57}, {"member": "Ir(211)", "rev-vdW-DF2": 0.57, "r²SCAN+rVV10": 0.55, "optB88-vdW": 0.65, "RPBE": 0.72}, {"member": "IrAl(110)", "rev-vdW-DF2": 0.9, "r²SCAN+rVV10": 0.88, "optB88-vdW": 0.94, "RPBE": 0.93}, {"member": "IrSi(011)", "rev-vdW-DF2": 1.11, "r²SCAN+rVV10": 1.17, "optB88-vdW": 1.19, "RPBE": 1.26}, {"member": "MnP-type RhSi(011)", "rev-vdW-DF2": 0.94, "r²SCAN+rVV10": 0.99, "optB88-vdW": 0.97, "RPBE": 0.99}, {"member": "Mo(110)", "rev-vdW-DF2": 0.53, "r²SCAN+rVV10": 0.58, "optB88-vdW": 0.54, "RPBE": 0.57}, {"member": "Ni(111)", "rev-vdW-DF2": 0.55, "r²SCAN+rVV10": 0.59, "optB88-vdW": 0.6, "RPBE": 0.62}, {"member": "NiAl(100)", "rev-vdW-DF2": 1.28, "r²SCAN+rVV10": 1.34, "optB88-vdW": 1.29, "RPBE": 1.29}, {"member": "NiAl(110)", "rev-vdW-DF2": 0.87, "r²SCAN+rVV10": 0.78, "optB88-vdW": 0.97, "RPBE": 1.09}, {"member": "NiSi(010)", "rev-vdW-DF2": 0.71, "r²SCAN+rVV10": 0.76, "optB88-vdW": 0.76, "RPBE": 0.8}, {"member": "NiSi(111)", "rev-vdW-DF2": 1.31, "r²SCAN+rVV10": 1.34, "optB88-vdW": 1.38, "RPBE": 1.39}, {"member": "NiSi₂(111)", "rev-vdW-DF2": 1.54, "r²SCAN+rVV10": 1.57, "optB88-vdW": 1.61, "RPBE": 1.52}, {"member": "Ni₂Al₃(10-11)", "rev-vdW-DF2": 1.32, "r²SCAN+rVV10": 1.4, "optB88-vdW": 1.33, "RPBE": 1.32}, {"member": "Pt(111)", "rev-vdW-DF2": 0.84, "r²SCAN+rVV10": 0.75, "optB88-vdW": 0.98, "RPBE": 0.98}, {"member": "PtSi(011)", "rev-vdW-DF2": 1.1, "r²SCAN+rVV10": 1.17, "optB88-vdW": 1.1, "RPBE": 1.05}, {"member": "Rh(100)", "rev-vdW-DF2": 0.35, "r²SCAN+rVV10": 0.31, "optB88-vdW": 0.44, "RPBE": 0.48}, {"member": "Rh(111)", "rev-vdW-DF2": 0.53, "r²SCAN+rVV10": 0.5, "optB88-vdW": 0.66, "RPBE": 0.68}, {"member": "Rh(211)", "rev-vdW-DF2": 0.68, "r²SCAN+rVV10": 0.68, "optB88-vdW": 0.76, "RPBE": 0.85}, {"member": "RhAl(110)", "rev-vdW-DF2": 1.05, "r²SCAN+rVV10": 1.0, "optB88-vdW": 1.13, "RPBE": 1.18}, {"member": "Ru(0001)", "rev-vdW-DF2": 0.31, "r²SCAN+rVV10": 0.27, "optB88-vdW": 0.38, "RPBE": 0.36}, {"member": "TiN(100)", "rev-vdW-DF2": 1.94, "r²SCAN+rVV10": 1.95, "optB88-vdW": 2.0, "RPBE": 1.96}, {"member": "δ-Ni₂Si(100)", "rev-vdW-DF2": 0.92, "r²SCAN+rVV10": 0.92, "optB88-vdW": 0.98, "RPBE": 1.1}, {"member": "θ-CuAl₂(101)", "note": "CH2CHCH2* moves an atom of the slab by 0.8 Å, so it doesn't simply lie on the face as that was cut.", "rev-vdW-DF2": 1.25, "r²SCAN+rVV10": 1.16, "optB88-vdW": 1.29, "RPBE": 1.34}], "agreement": {"margin": 0.05, "all methods but RPBE": {"on_each_member's_sign": {"agree": 29, "disagree": 0}, "on_each_pair's_order": {"agree": 341, "disagree": 12, "too_close_to_tell": 53}}, "all methods": {"on_each_member's_sign": {"agree": 29, "disagree": 0}, "on_each_pair's_order": {"agree": 331, "disagree": 19, "too_close_to_tell": 56}}, "r²SCAN+rVV10 against rev-vdW-DF2": {"on_each_member's_sign": {"agree": 29, "disagree": 0}, "on_each_pair's_order": {"agree": 351, "disagree": 2, "too_close_to_tell": 53}, "mean_difference": 0.00931, "mean_absolute_difference_as_percent_of_the_mean_size": 6.6, "mean_absolute_difference_in_changes_between_members_as_percent_of_their_mean_size": 17.9}, "optB88-vdW against rev-vdW-DF2": {"on_each_member's_sign": {"agree": 29, "disagree": 0}, "on_each_pair's_order": {"agree": 354, "disagree": 0, "too_close_to_tell": 52}, "mean_difference": 0.059, "mean_absolute_difference_as_percent_of_the_mean_size": 7.2, "mean_absolute_difference_in_changes_between_members_as_percent_of_their_mean_size": 10.7}, "RPBE against rev-vdW-DF2": {"on_each_member's_sign": {"agree": 29, "disagree": 0}, "on_each_pair's_order": {"agree": 345, "disagree": 3, "too_close_to_tell": 58}, "mean_difference": 0.0776, "mean_absolute_difference_as_percent_of_the_mean_size": 10.8, "mean_absolute_difference_in_changes_between_members_as_percent_of_their_mean_size": 19.3}}}]}